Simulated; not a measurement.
{"formula": "MgCuAl", "space_group": "Cmcm", "property": "orbital make-up of the electronic states", "method": {"name": "r²SCAN, with Löwdin's projections of the states", "program": "our DFT code", "known_error": "In our tests on 61 crystals, our DFT code and VASP agreed within 0.05 eV on a centre and 1 point on a share nine times in ten, but another choice of orbitals often changes a share by 10 to 60% of itself, and typically moves a centre by 0.1 eV, or by 0.3 for an early metal's d and 0.7 for a metal's p."}, "notes": ["Our DFT code projects the states on free atoms' orbitals, made orthogonal by Löwdin's method, and our own script averages over energy, so counts and shares are approximate.", "A shell's centre is the mean energy of the middle 80% of its filled states, over all its element's atoms, and its marks are the means around their 10% and 90% points. Its count includes its share of the bonds, so a formally empty shell has one too.", "Energies are from the Fermi level, and states are counted down to −12 eV, or −17 for Al 3p. A shell may have gaps between its marks, so its centre is a mean and needn't be a level. Weight in a distant band can pull a mark far out, and the centre too.", "Densities of states are of both spins, and are converged to about 5%, except beside narrow peaks and in dips. Those at the Fermi level are averaged over about 0.1 eV, so beside a steep edge they take in its tail."], "caution": "Some of these results are doubtful; see the notes after them.", "values": {"filled_shells": {"Cu 3d": {"electrons_per_atom": 9.8, "centre_eV": -3.98, "lower_mark_eV": -4.7, "upper_mark_eV": -3.1}, "Al 3p": {"electrons_per_atom": 3.1, "centre_eV": -3.76, "lower_mark_eV": -7.2, "upper_mark_eV": -0.9}}, "states_at_the_fermi_level_per_eV_per_atom": 0.27, "mean_states_per_eV_per_atom_in_ranges_from_the_fermi_level": {"−1.5 to 0 eV": 0.27, "−0.3 to 0 eV": 0.25, "0 to 0.3 eV": 0.26, "0 to 1.5 eV": 0.31}, "shares_at_the_fermi_level_percent": {"Al 3p": 40, "Cu 3d": 8, "the rest": 53}, "states_at_the_fermi_level_per_eV_per_atom_of_its_element": {"Cu 3d": 0.062, "Al 3p": 0.32}}, "structure": {"cell": {"a": 4.056, "b": 9.408, "c": 5.104}, "sites": [["Mg", "4c", 0, 0.288, 0.25], ["Cu", "4c", 0, 0.5737, 0.25], ["Al", "4a", 0, 0, 0]], "relaxed_in": "r²SCAN", "starting_structure": "a calculated one from the Alexandria database"}, "ground_state": {"method": "r²SCAN", "program": "our DFT code", "energy_above_hull_meV_per_atom": 58, "magnetic_order": "none"}, "notes_on_the_results": {"notes": ["Within 1.5 eV of the Fermi level the density of states, per eV and atom and averaged over about 0.1 eV, is highest (0.41) at the lower end of that range. Within 1.5 eV of the Fermi level it is lowest (0.20) at −0.35 eV.", "The rest of the states lies in shells that aren't named, such as most elements' outer s, or in no orbital, as between the atoms. At the Fermi level it is so large that the named shells are a poor description. Most metals' empty p shells aren't projected on, so their neighbours' counts and shares take in part of that weight.", "The remaining notes are on the crystal's structure and ground state.", "The crystal lies 58 meV per atom above another structure of this formula, one from our own calculations in space group Cmcm too but with its atoms arranged differently."]}, "run_times": {"this_property": ["Our DFT code, r²SCAN single point with density of states (6 atoms, 700 k-points, 4,212-point k-mesh for the density of states): 15 s on 16 vCPUs (Intel Xeon)."]}}